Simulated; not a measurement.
{"formula": "Cs4CaNp3O12", "space_group": "Im-3m", "property": "Bader charges", "method": {"name": "r²SCAN+U (U = 1 eV on Np), with Bader's analysis of the density", "program": "our DFT code", "known_error": "In our tests on over 100 crystals, our DFT code's and VASP's mean charges of an element differed by 0.01 e in the median, and by about 0.3 e at most, in perchlorates, where our DFT code's match a calculation with all the electrons."}, "notes": ["Sites are numbered by element in the order of the structure's list, and are given only where an element's atoms differ by 0.05 e or more.", "A Bader charge is not an oxidation state: in a salt it's usually smaller, and in an alloy it also counts how the atoms share the space.", "Our own script averages the atoms' charges, and gives any maximum of the density on a bond between two like atoms of a non-metal or metalloid to those atoms.", "The values leave out spin–orbit coupling.", "The remaining notes are on the crystal's structure and ground state.", "The ground state's moments on neptunium are the spins alone, without the orbital moments that spin–orbit coupling brings. The real moments on neptunium, and their order, may be quite different, or they may vanish.", "With spin–orbit coupling a gap in r²SCAN+U is usually too narrow, so it needn't be nearer the real one than the gap without.", "r²SCAN+U can choose the wrong magnetic order, or give one to a crystal that really has none."], "caution": "The crystal's structure or ground state is in some doubt; see the notes after the results.", "structure": {"cell": {"a": 8.778}, "sites": [["Cs", "8c", 0.25, 0.25, 0.25], ["Ca", "2a", 0, 0, 0], ["Np", "6b", 0, 0.5, 0.5], ["O", "12d", 0.25, 0, 0.5], ["O", "12e", 0.2806, 0, 0]], "relaxed_in": "r²SCAN+U (U = 1 eV on Np)", "starting_structure": "a calculated one from the Alexandria database"}, "values": {"mean_charges_e": {"Cs": 0.84, "Ca": 1.66, "Np": 2.81, "O": -1.12}, "charges_of_unlike_sites_e": {"O1": -1.15, "O2": -1.09}, "mean_basin_volumes_Å3": {"Cs": 28.2, "Ca": 12.9, "Np": 14.1, "O": 14.2}}, "ground_state": {"method": "r²SCAN+U", "program": "our DFT code", "energy_above_hull_meV_per_atom": 32, "magnetic_order": "antiferromagnetic"}, "notes_on_the_results": {"notes": ["The remaining notes are on the crystal's structure and ground state.", "The ground state's band edges weren't searched for again with spin–orbit coupling, so its gap with that may be too wide."]}, "run_times": {"this_property": ["Our DFT code, r²SCAN+U single point with Bader charges (40 atoms, 54 k-points, spin-polarised): 58 s on 16 vCPUs (Intel Xeon)."]}}